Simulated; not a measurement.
{"property": "capture of carriers at a defect's level", "host": "silicon", "formula": "Si", "space_group": "Fd-3m", "defect": "Zn on a site of Si next to an interstitial Ni", "symbol": "Zn_Si–Ni_i", "level": "(0/-1)", "series": ["Capture at the levels of Zn_Si–Ni_i in silicon", "Capture at the (0/-1) level of Zn_Si in silicon, alone and with a neighbouring defect", "Capture at the (0/-1) level of Ni_i in silicon, alone and with a neighbouring defect"], "method": "Every value is calculated by DFT, and not measured, in our plane-wave PAW DFT code. Each is under its method's name: the screened hybrid HSE06; DD-r²SCAN, which is r²SCAN with a share of 1/ε∞ = 0.089 of unscreened exact exchange; the middle-range hybrid HISS; or plain r²SCAN, whose gap is too narrow. The cell has 216 sites, on r²SCAN's lattice, with a shifted 2×2×2 k-mesh and smooth cutoffs centred on 360 eV (HSE06 and HISS) and 480 eV (DD-r²SCAN and r²SCAN). Each charge's start came from a search of many sites, shapes and spins in r²SCAN and HSE06, on an earlier build. HSE06 relaxed those starts. To find two states that a downhill path joins, one charge's structure is then given the other charge and relaxed. Each method relaxed both states at those spins, and followed each along the line through the minima, with closed shells kept unpolarised. Lower electronic states were searched for at both minima's structures, and not at the other points. The points take a looser SCF tolerance than the default, which moved a test's energy by under 0.2 meV. Where the carrier leaves its orbital on the defect, the difference of the two curves is extended as a straight line. Levels have Kumagai and Oba's correction (Phys. Rev. B 89, 195205), and count from that method's own band edges. Cross-sections follow Alkauskas, Yan and Van de Walle (Phys. Rev. B 90, 075202), on each method's anharmonic curves. All take HSE06's electron–phonon coupling with the bands within 26 meV of the edge, uncorrected for the cell's charge, and a point charge's Sommerfeld factor at HSE06's harmonic mean mass. That analysis is by our own code. There is no spin–orbit coupling, dispersion term, vibrational entropy or narrowing of the gap by vibrations.", "lab_check": {"result": "This kind missed most of the marks that were set before it was compared with measurements. Only its levels passed. The figures are HSE06's, mostly for Si, Ge and GaN, and no gate oxide or silicon nitride was checked.", "levels": "Passed in HSE06 and DD-r²SCAN, and missed in the other two. 55 of 57 were found, and missed by 0.13 eV on average (10% of the gap), and by up to 0.67. DD-r²SCAN's missed by 0.13, HISS's by 0.18 and r²SCAN's by 0.28. Differences within a host missed by 0.14 eV, which is 90% of their mean size, though those over 0.2 eV had the right sign in 93% of pairs. The only three in oxides (Ga₂O₃ and ZnO) were all about 0.4 eV too shallow (34 to 71% of their depth). HSE06's gaps of GaN and AlN are 8% too narrow, and the other hybrids' 5 to 16% too wide. Oxides' gaps may be further off.", "relaxation_energies": "Missed. 20 were too large by 0.17 eV on average (53% of the measured mean), as an offset and not a factor, and the other hybrids' were larger still. In GaN about 0.07 eV of that comes from how the measured ones are defined. Changes within a host were good to 28%, and those over 0.1 eV had the right sign in 96% of pairs. Ten phonon energies were 37% too low, largely as they leave out the ions beyond the cell.", "light": "Missed. All 16 energies were too low, by 0.45 eV on average (17%; DD-r²SCAN's missed by 12% and HISS's by 11%) and by up to 1.3 in ZnO, though changes over 0.2 eV within a host all had the right sign. Ten widths in GaN were within 11% on average, but their order was unreliable.", "cross_sections": "Missed badly. 30 of 44 got a value. The 16 that release under three times their relaxation energy were off by a median factor of 10, and by up to 10⁵. The other 14 were off by a median factor of about 6,000, and by up to 10¹⁰ or more, nearly all too low, as were all 7 at attractive centres.", "barriers": "Missed. The cross-sections' own had a value for only 11, which missed by 0.02 eV on average, or as much as their size. Of the 16 classical barriers on the curves, 8 were under 0.1 eV, and the rest were 0.12 to 2.3 eV. So a high barrier or a small cross-section here doesn't show that the real capture is slow."}, "known_error": "A random sample, of 69 levels of 25 defects, was repeated in HSE06 in a cell about twice as large, at one k-point. In gaps over 2 eV the levels moved by 0.3% of the gap on average, the relaxation energies by 1.5% of their mean and the barriers by 5% of theirs. In narrower gaps those were 1.3%, 7% and 27%, the last mostly in a few cases. Cross-sections typically moved under twofold, but at worst by over 10⁵ (in Ge). By the later, fuller set of those repeats, about one in nine distances between the minima, and one in seven Huang–Rhys factors, moved by 10% or more. Searching 26 crossings in all coordinates changed their barriers by about 20% of their mean, and lowered 5 by over 0.1 eV. In a small cell, VASP's HSE06 repeated 172 sums of the two relaxation energies to 0.3% of their mean in the wider gaps, and to 0.5% in the narrower. In one more it ended in another electronic state, and was 55% higher. A barrier that rests on an extended curve is rough. Searching 61 defects again, with three times the random moves, found a lower state at 7 of their 183 stable charges (4%).", "definitions": "Q is the mass-weighted distance along the straight line from the higher charge's minimum (x = 0) to the lower's (x = 1). A charge's relaxation energy is its energy at the other's structure above its own minimum. Its phonon energy is from the cell's curvature along Q about that minimum, and its Huang–Rhys factor counts the phonons in its relaxation. A barrier on the curves is the least classical energy at which the two states meet, with the carrier at its band's edge. Tunnelling or a crossing off the line can make a real activation energy far lower, and a repulsive centre's field adds to it. Marcus's is (released − λ)²/4λ, for the mean relaxation energy λ, where the two are within twofold. A capture is inverted if it releases more than the final charge's relaxation energy. Light's energies are vertical ones, between the level and that band's edge. They're given where they lie in the gap and both charges keep the carrier on the defect, and don't show that it glows. A width is at half height, for a Gaussian. It takes one vibration along the line for all those in the cell, and so is narrower than they would give wherever soft and stiff ones both take part. A cross-section is for direct capture by many phonons alone, into one final structure, and is the coefficient over √(3kT/m), with the density-of-states mass. It leaves out capture through excited or hydrogen-like states, other vibrations, Auger capture and light, so a real one can be far larger. The carrier is taken to be in its band, though many oxides trap holes by themselves. A host's atom between the sites, with an empty site beside it, has sometimes just swung aside by about 1 Å, with its bonds whole. A small v is a vacancy.", "notes_with_values_in_HSE06_unless_they_name_another_method": ["Some of these results are doubtful; see the notes after them."], "band_gap_eV": {"HSE06": 1.14, "DD-r²SCAN": 1.15, "HISS": 1.42, "r²SCAN": 0.77}, "level_above_valence_band_eV": {"HSE06": 0.63, "DD-r²SCAN": 0.71, "HISS": 0.69, "r²SCAN": 0.53}, "distance_between_the_minima_u½Å": {"HSE06": 1.81, "DD-r²SCAN": 1.62, "HISS": 1.9, "r²SCAN": 1.43}, "longest_move_of_an_atom_Å": {"HSE06": 0.15, "DD-r²SCAN": 0.12, "HISS": 0.15, "r²SCAN": 0.09}, "states": [{"charge": 0, "net_spin_μB": 2, "structure_in_HSE06": "One Ni lies between the sites, with 1 Zn at 2.29 Å and 9 Si at 2.49 to 2.98 Å. One Zn lies 0.32 Å from a 4-fold site of Si, with 4 Si at 2.27 to 2.51 Å and 1 Ni at 2.29 Å. Those two atoms are 2.29 Å apart.", "relaxation_energy_eV": {"HSE06": 0.11, "DD-r²SCAN": 0.09, "HISS": 0.13, "r²SCAN": 0.08}, "phonon_energy_meV": {"HSE06": 16, "DD-r²SCAN": 17, "HISS": 17, "r²SCAN": 18}, "Huang_Rhys_factor": {"HSE06": 6.4, "DD-r²SCAN": 5.3, "HISS": 7.6, "r²SCAN": 4.3}}, {"charge": -1, "net_spin_μB": 1, "structure_in_HSE06": "One Ni lies between the sites, with 1 Zn at 2.34 Å and 9 Si at 2.49 to 2.90 Å. One Zn lies on a 4-fold site of Si, with 4 Si at 2.28 to 2.47 Å and 1 Ni at 2.34 Å. Those two atoms are 2.34 Å apart.", "relaxation_energy_eV": {"HSE06": 0.1, "DD-r²SCAN": 0.09, "HISS": 0.13, "r²SCAN": 0.08}, "phonon_energy_meV": {"HSE06": 16, "DD-r²SCAN": 17, "HISS": 18, "r²SCAN": 18}, "Huang_Rhys_factor": {"HSE06": 5.9, "DD-r²SCAN": 5.1, "HISS": 7.1, "r²SCAN": 4.3}}], "electron_capture": {"reaction": "Zn_Si–Ni_i(0) + e⁻ → Zn_Si–Ni_i(-1)", "centre": "neutral", "energy_released_eV": {"HSE06": 0.51, "DD-r²SCAN": 0.44, "HISS": 0.73, "r²SCAN": 0.25}, "barrier_rests_on_an_extended_curve_in": "HSE06, DD-r²SCAN, HISS and r²SCAN", "barrier_on_the_curves_eV": {"HSE06": 0.53, "DD-r²SCAN": 0.53, "HISS": 0.73, "r²SCAN": 0.1}, "Marcus's_barrier_eV": {"HSE06": 0.41, "DD-r²SCAN": 0.34, "HISS": 0.68, "r²SCAN": 0.1}, "emitted_light_eV": {"HSE06": 0.41, "DD-r²SCAN": 0.35, "HISS": 0.6, "r²SCAN": 0.17}, "its_width_at_0_K_eV": {"HSE06": 0.09, "DD-r²SCAN": 0.09, "HISS": 0.11, "r²SCAN": 0.08}, "absorbed_light_that_frees_the_carrier_eV": {"HSE06": 0.61, "DD-r²SCAN": 0.53, "HISS": 0.86, "r²SCAN": 0.32}, "doubts_on_the_cross_section": "In HSE06 the capture releases over three times its relaxation energy, where one vibration gives far too little, and other routes usually take over.", "direct_multiphonon_cross_section_at_300_K_cm²": {"HSE06": 2.1e-22, "DD-r²SCAN": 5.3e-22, "HISS": "under 1e-24", "r²SCAN": 1.7e-17}, "in_HSE06": {"coupling_eV_per_u½Å": 0.0021, "coupling_taken_at": "Zn_Si–Ni_i(-1)", "Sommerfeld_factor_at_300_K": 1.0, "coefficient_at_300_K_cm³_per_s": 4.4e-15, "cross_section_cm²": {"150 K": "under 1e-24", "450 K": 7.8e-21}, "its_activation_energy_near_300_K_eV": 0.24}}, "hole_capture": {"reaction": "Zn_Si–Ni_i(-1) + h⁺ → Zn_Si–Ni_i(0)", "centre": "attractive", "energy_released_eV": {"HSE06": 0.63, "DD-r²SCAN": 0.71, "HISS": 0.69, "r²SCAN": 0.53}, "barrier_rests_on_an_extended_curve_in": "HSE06, DD-r²SCAN, HISS and r²SCAN", "barrier_on_the_curves_eV": {"HSE06": "0.7 to 2.1, by where the extension begins", "DD-r²SCAN": 1.79, "HISS": 1.19, "r²SCAN": 0.8}, "Marcus's_barrier_eV": {"HSE06": 0.71, "DD-r²SCAN": 1.11, "HISS": 0.61, "r²SCAN": 0.67}, "emitted_light_eV": {"HSE06": 0.53, "DD-r²SCAN": 0.62, "HISS": 0.56, "r²SCAN": 0.45}, "its_width_at_0_K_eV": {"HSE06": 0.1, "DD-r²SCAN": 0.09, "HISS": 0.1, "r²SCAN": 0.09}, "absorbed_light_that_frees_the_carrier_eV": {"HSE06": 0.73, "DD-r²SCAN": 0.8, "HISS": 0.82, "r²SCAN": 0.6}, "doubts_on_the_cross_section": "The coupling is that of one of several orbitals of nearly the same energy, so the carrier's own may differ. An attractive centre often captures much faster through its hydrogen-like states.", "direct_multiphonon_cross_section_at_300_K_cm²": {"DD-r²SCAN": "under 1e-24", "HISS": "under 1e-24", "r²SCAN": 1.8e-23}, "in_HSE06": {"coupling_eV_per_u½Å": 0.0023, "coupling_taken_at": "Zn_Si–Ni_i(0)", "Sommerfeld_factor_at_300_K": 6.9}}, "agreement_between_methods": {"the_level_lies": {"in the gap's upper half": "HSE06, DD-r²SCAN and r²SCAN", "in the gap's lower half": "HISS"}, "the_lower_barrier_on_the_curves_is": {"the electron's": "DD-r²SCAN, HISS and r²SCAN"}, "the_electron's_capture_is": {"inverted": "HSE06, DD-r²SCAN, HISS and r²SCAN"}, "the_hole's_capture_is": {"inverted": "HSE06, DD-r²SCAN, HISS and r²SCAN"}, "range_of_λ_among_the_hybrids_as_percent_of_its_mean": 40}, "atoms_in_HSE06": {"orbital_that_takes_the_carrier": "By Löwdin's projections at x = 0.5 and one k-point, which can make like atoms differ, it has 42% on Ni1 (mostly d), 14% on Si4 (mostly p) and 13% on Si3 (mostly p), and 6% on the half of the atoms that is furthest from the defect.", "bonds_and_near_distances_that_change_most_Å_from_0_to_-1": ["Si8–Ni1 2.975 → 2.793", "Si2–Ni1 2.485 → 2.581", "Si5–Ni1 2.588 → 2.494", "Si6–Ni1 2.589 → 2.496", "Si3–Zn1 2.515 → 2.434", "Si3–Ni1 2.485 → 2.565"], "columns": "atom | place at x = 0, in Å from the defect's middle | move to x = 1, in Å | moments at x = 0 and 1, in μB", "nearest_atoms": ["Zn1 | 0.66 0.66 -0.66 | -0.04 -0.04 0.09 | 0.14 0.03", "Ni1 | -0.66 -0.66 0.66 | -0.06 -0.06 0.12 | 0.93 0.78", "Si1 | 1.97 1.97 -1.97 | -0.05 -0.05 0.05 | 0.01 0.00", "Si2 | -0.93 -0.93 -1.79 | 0.03 0.03 0.01 | 0.11 0.04", "Si3 | 1.79 -0.93 0.93 | 0.04 0.02 -0.04 | 0.11 0.01", "Si4 | -0.93 1.79 0.93 | 0.02 0.04 -0.04 | 0.11 0.01", "Si5 | -2.30 0.49 2.30 | 0.01 0.04 -0.04 | 0.01 0.00", "Si6 | 0.49 -2.30 2.30 | 0.04 0.01 -0.04 | 0.01 0.00", "Si7 | -2.30 -2.30 -0.49 | 0.01 0.01 -0.02 | 0.01 0.00", "Si8 | -0.89 -0.89 3.62 | 0.01 0.01 -0.05 | 0.01 0.01", "Si9 | -3.62 -0.89 0.89 | 0.01 0.01 -0.01 | 0.01 0.00", "Si10 | -0.89 -3.62 0.89 | 0.01 0.01 -0.01 | 0.01 0.00"]}, "curves_in_HSE06": {"columns": "x | Q in u½Å | the cell's energy in eV above its own minimum, of Zn_Si–Ni_i(0) | of Zn_Si–Ni_i(-1). Brackets mark a point that the curve leaves out, as one charge's electrons are changing their state there or before it, and a dash one that wasn't obtained.", "points": ["-4.88 | -8.83 | 2.592 | –", "-3.58 | -6.47 | 1.397 | –", "-2.35 | -4.26 | 0.604 | –", "-1.15 | -2.08 | 0.143 | (0.368)", "0.00 | 0.00 | 0.000 | 0.095", "0.25 | 0.45 | 0.007 | 0.054", "0.50 | 0.90 | 0.026 | 0.024", "0.75 | 1.36 | 0.059 | 0.006", "1.00 | 1.81 | 0.105 | 0.000", "2.19 | 3.97 | 0.491 | 0.153", "3.33 | 6.03 | (1.115) | 0.626", "4.41 | 7.98 | (1.867) | 1.424", "5.49 | 9.93 | – | 2.489"]}, "host_crystal": {"primitive_cell_Å": ["0.0000 2.7221 -2.7221", "-2.7221 -2.7221 0.0000", "0.0000 2.7221 2.7221"], "supercell_matrix": [[-3, -6, -3], [-3, 0, 3], [-3, 0, -3]], "nearest_image_Å": 16.3, "means_over_directions_in_HSE06": {"optical_permittivity": 11.22, "static_permittivity": 11.2}, "masses_of_one_band_and_valley_in_HSE06": {"electron": {"density_of_states": 0.32, "harmonic_mean": 0.26}, "hole": {"density_of_states": 0.57, "harmonic_mean": 0.22}}}, "notes_on_the_results": {"notes_with_values_in_HSE06_unless_they_name_another_method": ["In the search for starts Zn_Si–Ni_i(0) had another spin within 0.1 eV, so its spin is undecided.", "In r²SCAN the search's lowest Zn_Si–Ni_i(0) had a net spin of 0 μB, but that method's values here are at HSE06's spin.", "In HSE06 the range of the hole's barrier includes an extension from a point at which two orbitals seem to mix, which tends to be too high."]}, "run_times": ["HSE06 relaxation and search for lower electronic states in our DFT code, 3 runs (217 atoms): 41 to 90 s each on one H200.", "HSE06 in our DFT code: both charges' relaxations, the points of both curves, and the searches for lower electronic states (217 atoms): 638 s on one H200.", "HSE06 relaxation of the perfect supercell, and band edges in the primitive cell, in our DFT code (216 atoms): 15 s on one H200.", "HSE06 electron–phonon couplings with the band edges in our DFT code (217 atoms): 507 s on one H200.", "DD-r²SCAN in our DFT code: both charges' relaxations, the points of both curves, and the searches for lower electronic states (217 atoms): 908 s on one H200.", "DD-r²SCAN relaxation of the perfect supercell, and band edges in the primitive cell, in our DFT code (216 atoms): 21 s on one H100.", "HISS in our DFT code: both charges' relaxations, the points of both curves, and the searches for lower electronic states (217 atoms): 905 s on one H200.", "HISS relaxation of the perfect supercell, and band edges in the primitive cell, in our DFT code (216 atoms): 27 s on one H200.", "r²SCAN in our DFT code: both charges' relaxations, the points of both curves, and the searches for lower electronic states (217 atoms): 6,553 s on 32 vCPUs (Intel Xeon).", "r²SCAN relaxation of the perfect supercell, and band edges in the primitive cell, in our DFT code (216 atoms): 62 s on 32 vCPUs (AMD EPYC)."]}